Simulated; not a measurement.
{"formula": "NdCuO2", "space_group": "R-3m", "property": "orbital make-up of the electronic states", "method": {"name": "r²SCAN, with Löwdin's projections of the states", "program": "our DFT code", "known_error": "In our tests on 61 crystals, our DFT code and VASP agreed within 0.05 eV on a centre and 1 point on a share nine times in ten, but another choice of orbitals often changes a share by 10 to 60% of itself, and typically moves a centre by 0.1 eV, or by 0.3 for an early metal's d and 0.7 for a metal's p."}, "notes": ["Our DFT code projects the states on free atoms' orbitals, made orthogonal by Löwdin's method, and our own script averages over energy, so counts and shares are approximate.", "A shell's centre is the mean energy of the middle 80% of its filled states, over all its element's atoms, and its marks are the means around their 10% and 90% points. Its count includes its share of the bonds, so a formally empty shell has one too.", "What a shell has below the lowest energy that is counted, as in the 2s bands of N, O and F, is left out, so its count can be short.", "Energies are from the valence-band top, and states are counted down to −12 eV. A shell may have gaps between its marks, so its centre is a mean and needn't be a level. Weight in a distant band can pull a mark far out, and the centre too.", "The shares of the highest filled and the lowest empty state are means over any states that are degenerate with them. Those within 0.3 eV can differ, since a flatter band nearby can outweigh that state.", "The rest of the states lies in shells that aren't named, such as most elements' outer s, or in no orbital, as between the atoms. Most metals' empty p shells aren't projected on, so their neighbours' counts and shares take in part of that weight.", "The d shell of Nd is wide enough to take in part of the neighbours' states, so its weight in the filled states can be too high.", "The remaining notes are on the crystal's structure and ground state.", "Nd is calculated as trivalent, with its 4f electrons held in the core, so their moment and levels are left out. Its PAW file is pslibrary's, regenerated with an added f projector that was set by agreement with VASP.", "r²SCAN binds monovalent Cu in oxides too weakly against divalent Cu and the metal, by about 0.1 eV for each Cu atom in our test against measurement. So it makes Cu₂O unstable against CuO and Cu, though the real one is stable.", "r²SCAN puts Cu's and Ag's filled d levels too high, so such a compound's gap is typically 0.8 to 1.5 eV too narrow, and can close."], "values": {"filled_shells": {"Nd 5d": {"electrons_per_atom": 1.2, "centre_eV": -3.46, "lower_mark_eV": -5.0, "upper_mark_eV": -0.7}, "Cu 3d": {"electrons_per_atom": 9.6, "centre_eV": -1.04, "lower_mark_eV": -3.4, "upper_mark_eV": -0.2}, "O 2p": {"electrons_per_atom": 5.0, "centre_eV": -3.34, "lower_mark_eV": -4.8, "upper_mark_eV": -1.1}}, "shares_within_0.3_eV_of_the_valence_band_top_percent": {"Cu 3d": 65, "O 2p": 27, "Nd 5d": 2, "the rest": 6}, "shares_within_0.3_eV_of_the_conduction_band_bottom_percent": {"Nd 5d": 56, "O 2p": 9, "Cu 3d": 2, "the rest": 32}, "shares_of_the_highest_filled_state_percent": {"Cu 3d": 60, "O 2p": 39, "the rest": 1}, "shares_of_the_lowest_empty_state_percent": {"Nd 5d": 59, "O 2p": 9, "the rest": 31}}, "structure": {"cell": {"a": 3.746, "c": 17.009}, "sites": [["Nd", "3a", 0, 0, 0], ["Cu", "3b", 0, 0, 0.5], ["O", "6c", 0, 0, 0.3943]], "relaxed_in": "r²SCAN", "starting_structure": "a measured one from the Crystallography Open Database"}, "ground_state": {"method": "r²SCAN", "program": "our DFT code", "energy_above_hull_meV_per_atom": 38, "magnetic_order_without_4f_moments": "none"}, "run_times": {"this_property": ["Our DFT code, r²SCAN single point with density of states (4 atoms, 8×8×8 k-mesh, 17×17×17 k-mesh for the density of states): 19 s on 4 vCPUs (AMD EPYC)."]}}